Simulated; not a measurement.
{"formula": "Rb4Th2(P2Se6)3", "space_group": "P-1", "property": "Bader charges", "method": {"name": "r²SCAN+rVV10, with Bader's analysis of the density", "program": "our DFT code", "known_error": "In our tests on over 100 crystals, our DFT code's and VASP's mean charges of an element differed by 0.01 e in the median, and by about 0.3 e at most, in perchlorates, where our DFT code's match a calculation with all the electrons."}, "notes": ["Sites are numbered by element in the order of the structure's list, and are given only where an element's atoms differ by 0.05 e or more.", "A Bader charge is not an oxidation state: in a salt it's usually smaller, and in an alloy it also counts how the atoms share the space.", "Our own script averages the atoms' charges, and gives any maximum of the density on a bond between two like atoms of a non-metal or metalloid to those atoms.", "The values leave out spin–orbit coupling.", "The remaining notes are on the crystal's structure and ground state.", "A measured crystal that otherwise matches it is reported with a distortion to a lower symmetry, which the calculated one lacks.", "The gap in r²SCAN+rVV10 is typically 20 to 30% too narrow, by our tests."], "structure": {"cell": {"a": 10.3, "b": 10.546, "c": 16.693, "alpha": 90.4, "beta": 107.74, "gamma": 91.85}, "sites": [["Rb", "2i", 0.0239, 0.2521, 0.0321], ["Rb", "2i", 0.2585, 0.3186, 0.3705], ["Rb", "2i", 0.296, 0.8296, 0.6522], ["Rb", "2i", 0.4541, 0.7394, 0.9597], ["Th", "2i", 0.1948, 0.7755, 0.2784], ["Th", "2i", 0.2266, 0.2813, 0.6705], ["P", "2i", 0.0444, 0.9579, 0.7739], ["P", "2i", 0.0704, 0.5764, 0.4906], ["P", "2i", 0.2154, 0.085, 0.8512], ["P", "2i", 0.2739, 0.5695, 0.1218], ["P", "2i", 0.4599, 0.4948, 0.2152], ["P", "2i", 0.4911, 0.9285, 0.4466], ["Se", "2i", 0.0053, 0.9419, 0.351], ["Se", "2i", 0.0126, 0.2454, 0.4858], ["Se", "2i", 0.0313, 0.5647, 0.3518], ["Se", "2i", 0.0996, 0.7644, 0.7789], ["Se", "2i", 0.1105, 0.2711, 0.8271], ["Se", "2i", 0.1139, 0.0019, 0.1673], ["Se", "2i", 0.1237, 0.5171, 0.1871], ["Se", "2i", 0.2448, 0.4886, 0.0001], ["Se", "2i", 0.2734, 0.0296, 0.9793], ["Se", "2i", 0.2725, 0.5155, 0.5657], ["Se", "2i", 0.2945, 0.1129, 0.5379], ["Se", "2i", 0.2959, 0.7768, 0.1279], ["Se", "2i", 0.3574, 0.4507, 0.8195], ["Se", "2i", 0.3692, 0.7668, 0.4687], ["Se", "2i", 0.3741, 0.0831, 0.7886], ["Se", "2i", 0.3789, 0.0112, 0.3269], ["Se", "2i", 0.4181, 0.2947, 0.2186], ["Se", "2i", 0.468, 0.6175, 0.3277]], "relaxed_in": "r²SCAN+rVV10", "starting_structure": "a measured one from the Crystallography Open Database"}, "values": {"mean_charges_e": {"Rb": 0.83, "Th": 2.23, "P": 0.4, "Se": -0.57}, "charges_of_unlike_sites_e": {"P1": 0.41, "P2": 0.38, "P3": 0.42, "P4": 0.43, "P5": 0.39, "P6": 0.4, "Se1": -0.62, "Se2": -0.52, "Se3": -0.64, "Se4": -0.52, "Se5": -0.59, "Se6": -0.56, "Se7": -0.6, "Se8": -0.53, "Se9": -0.53, "Se10": -0.51, "Se11": -0.61, "Se12": -0.59, "Se13": -0.56, "Se14": -0.56, "Se15": -0.58, "Se16": -0.53, "Se17": -0.57, "Se18": -0.61}, "mean_basin_volumes_Å3": {"Rb": 28.9, "Th": 21.9, "P": 14.9, "Se": 34.0}}, "ground_state": {"method": "r²SCAN+rVV10", "program": "our DFT code", "energy_above_hull_meV_per_atom": 0, "magnetic_order": "none"}, "notes_on_the_results": {"notes": ["The remaining notes are on the crystal's structure and ground state.", "The crystal's relaxation began in space group P1 with 60 atoms in the primitive cell, and ended within 0.03 Å of the higher symmetry of space group P-1."]}, "run_times": {"this_property": ["Our DFT code, r²SCAN+rVV10 single point with Bader charges (60 atoms, 24 k-points): 4.9 min on 16 vCPUs (Intel Xeon)."]}}